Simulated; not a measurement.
{"formula": "Cs2KMgF6", "space_group": "Fm-3m", "property": "electric field gradients and quadrupole couplings", "method": {"name": "r²SCAN", "program": "dft", "known_error": "In our tests on 74 crystals, none a known magnet or with a U, 83 quadrupole couplings lay typically 10% from the measured ones, but small ones can be far off, and in four salts with nearly degenerate d orbitals Fe's Mössbauer splittings were mostly 1.6 to 3 times too large."}, "notes": ["The gradients are for atoms at rest. Vzz is the tensor's principal value of largest size. A coupling is the size of eQVzz/h, for the isotope's tabulated quadrupole moment Q (Stone, IAEA, INDC(NDS)-0833, 2021).", "The gradients are those of the magnetic state, whose order, uneven filling of the orbitals or slight distortion can give a site a gradient or an asymmetry that the structure's symmetry forbids. Where it makes a site's atoms differ, the largest is given. An NQR line leaves out the hyperfine field of that order, which would split it.", "The remaining notes are on the crystal's structure and ground state.", "By the formula's charges, its anions' p bands have holes, which r²SCAN tends to spread too far. A real crystal would probably trap those, on single anions or between two, and so have a wider gap.", "r²SCAN can choose the wrong magnetic order, or give one to a crystal that really has none."], "caution": "The crystal's structure or ground state is in some doubt; see the notes after the results.", "values": {"sites": {"Cs": {"Vzz_1e21_V_per_m2": -0.126, "asymmetry": 0.0, "isotope": "133Cs", "quadrupole_coupling_size_MHz": 0.01, "highest_NQR_line_MHz": 0.002}, "K": {"Vzz_1e21_V_per_m2": -0.008, "asymmetry": 0.0, "isotope": "39K", "quadrupole_coupling_size_MHz": 0.012, "highest_NQR_line_MHz": 0.006}, "Mg": {"Vzz_1e21_V_per_m2": 0.0}, "F": {"Vzz_1e21_V_per_m2": -2.65, "asymmetry": 0.65, "Vzz_axis": "along ⟨100⟩ (towards a neighbouring Mg)"}}}, "structure": {"cell": {"a": 9.078}, "sites": [["Cs", "8c", 0.25, 0.25, 0.25], ["K", "4a", 0, 0, 0], ["Mg", "4b", 0.5, 0.5, 0.5], ["F", "24e", 0.2825, 0, 0]], "relaxed_in": "r²SCAN", "starting_structure": "a calculated one from the Alexandria database"}, "ground_state": {"method": "r²SCAN", "program": "dft", "energy_above_hull_meV_per_atom": 50, "magnetic_order": "antiferromagnetic", "kind_of_order_is_decided_in_this_method": false}, "notes_on_the_results": {"notes": ["By Löwdin's projections, F's p orbital along the axis of Vzz holds 1.94 electrons, and the two across it 1.85 each on average. These counts move charge from anions to cations, so they compare only between sites with like neighbours, and to about 0.03 electron. In our tests an imbalance of under 0.2 electron followed the gradient poorly.", "The remaining notes are on the crystal's structure and ground state.", "The magnetic order is undecided, since the lowest states are too close to rank with confidence."]}, "run_times": {"this_property": ["r²SCAN single point with electric field gradients, 2 runs (20 atoms, spin-polarised): 13 s (256 k-points) and 17 s (500 k-points) on 16 vCPUs (AMD EPYC).", "r²SCAN single point (20 atoms, 256 k-points, spin-polarised): 43 s on 16 vCPUs (Intel Xeon).", "Together these used 19 vCPU-minutes."]}}